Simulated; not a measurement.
{"formula": "CdIn4As4S", "space_group": "R3m", "property": "surface energy and band edges", "of": {"face": "(1 0 -1 4)", "terminations": ["half a plane of CdAs, with InAs at 0.70 Å and InAs at 1.43 Å beneath it as cut", "half a plane of CdAs, with InAs at 0.71 Å and InS at 1.44 Å beneath it as cut"]}, "method": {"name": "r²SCAN+rVV10 on a slab", "program": "dft"}, "notes": ["The cut leaves half of one plane on each side, and a face that ends in a whole plane can have very different values.", "The cut breaks 7.8 In–As (2.61 to 2.65 Å), 1.9 Cd–S (2.62 Å) and 0.6 Cd–As (2.59 Å) bonds per nm², for the two new faces together.", "The slab's two sides differ, so its energy and stress are their means, and any pair of numbers is in the order of the terminations.", "The slab is bare and stoichiometric. A learned potential (PET-OMat) chose its cut."], "caution": "Some of these results are doubtful; see the notes after them.", "structure": {"cell": {"a": 4.275, "c": 52.262}, "sites": [["Cd", "3a", 0, 0, 0], ["In", "3a", 0, 0, 0.1996], ["In", "3a", 0, 0, 0.3983], ["In", "3a", 0, 0, 0.6003], ["In", "3a", 0, 0, 0.7988], ["As", "3a", 0, 0, 0.1489], ["As", "3a", 0, 0, 0.5496], ["As", "3a", 0, 0, 0.7481], ["As", "3a", 0, 0, 0.9504], ["S", "3a", 0, 0, 0.3504]], "relaxed_in": "r²SCAN+rVV10", "starting_structure": "a calculated one from the Materials Project", "slab": {"atoms": 100, "thickness_A": 17.8, "surface_cell": {"a": 8.55, "b": 18.11, "gamma": 90.0}}}, "values": {"mean_surface_energy_J_per_m2": null, "ionisation_energy_eV": null, "electron_affinity_eV": null}, "ground_state": {"method": "r²SCAN+rVV10", "program": "dft", "energy_above_hull_meV_per_atom": 13, "magnetic_order": "none"}, "notes_on_the_results": {"notes": ["As cut, the slab seems to have an electric field inside, from a polar cut or from charge that passes between its sides, and it wasn't relaxed. Another termination of this face needn't have one. Such a field tilts a slab's levels, and makes its energy depend on its thickness. So its figures are unreliable, and none is given as a value.", "The remaining notes are on the crystal's structure and ground state.", "In r²SCAN+rVV10, a gap as narrow as this crystal's is often half the real one, or less."], "on_the_method": {"known_error": "None applies, since it gives no value."}}, "run_times": {"this_property": ["The learned potential PET-OMat, first guess at the structure, which DFT may not use (10 atoms): 10 s on 4 vCPUs (AMD EPYC).", "The learned potential PET-OMat, screening and relaxations of candidate slabs, 4 runs (at most 128 atoms): from 32 s (1 face) to 3.7 min (14 faces) on 16 vCPUs (Intel Xeon), summing to 6.8 min.", "r²SCAN+rVV10 relaxation in a fixed cell, 4 runs (6 k-points, cell with vacuum): from 83 s (50 atoms, 4 steps) to 3.4 min (80 atoms, 6 steps) on 16 vCPUs (AMD EPYC), summing to 8.9 min.", "r²SCAN+rVV10 single point, 24 runs: from 19 s (10 atoms, 112 k-points) to 11 min (100 atoms, 28 k-points, cell with vacuum) on 16 vCPUs (AMD EPYC), summing to 89 min.", "r²SCAN+rVV10 single point (10 atoms, 128 k-points): 36 s on 4 vCPUs (AMD EPYC).", "r²SCAN+rVV10 single point with band energies, 2 runs (80 atoms, cell with vacuum): 4.7 min (7 k-points, bands at 15 k-points) and 5.5 min (8 k-points, bands at 17 k-points) on 16 vCPUs (AMD EPYC).", "r²SCAN+rVV10 single point with band energies, 2 runs (10 atoms, bands at 1 k-point): 11 s (64 k-points) and 13 s (100 k-points) on 4 vCPUs (AMD EPYC).", "HSE06 single point (10 atoms, 64 k-points): 31 s on 16 vCPUs (AMD EPYC).", "HSE06 single point with band energies (10 atoms, 64 k-points, bands at 3 k-points): 47 s on 16 vCPUs (AMD EPYC).", "HSE06 single point (50 atoms, 3 k-points, cell with vacuum): 27 min on 16 vCPUs (AMD EPYC).", "HSE06 single point (50 atoms, 4 k-points, cell with vacuum): 35 min on 32 vCPUs (AMD EPYC).", "Together these used 57 vCPU-hours.", "These runs were for 8 cuts of its faces together."]}}